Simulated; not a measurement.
{"formula": "VCoRh2", "space_group": "P4/mmm", "property": "magnetic ground state among collinear orders", "method": {"name": "r²SCAN", "program": "dft", "known_error": "On metals of V to Ni other than oxides and halides in our tests, it told rightly whether a magnet has a net moment or is an antiferromagnet in 82 of 96, made strong magnets' net moments 14% too large on average, and gave moments to 13 of 22 that have no magnetic order. Its competing phases and elements may have used any of our builds. Put on one zero, their energies agreed within 0.13 meV per atom in nine of ten, but about one magnetic run in fifty ended in another state."}, "notes": ["The moments are spins alone, and a site's is that within a sphere whose radius is about 0.4 of its atom's shortest bond.", "Moments that are too large can reverse the polarisation's sign, as they do in iron.", "r²SCAN puts the magnetic metals Cr, Fe and Co too low in energy beside many of their compounds, so one that has been made can seem unstable, most of all where that element is among its competing phases.", "In our tests r²SCAN made most magnetic metals' net moments too large, a few by over half. A weak moment can be several times too large, and even a large one may not be real."], "caution": "Some of these results are doubtful; see the notes after them.", "structure": {"cell": {"a": 3.803, "c": 3.577}, "sites": [["V", "1a", 0, 0, 0], ["Co", "1c", 0.5, 0.5, 0], ["Rh", "2e", 0, 0.5, 0.5]], "relaxed_in": "r²SCAN", "starting_structure": "a calculated one from the Alexandria database"}, "values": {"magnetic_order": "ferrimagnetic", "kind_of_order_is_decided_in_this_method": true, "net_moment_μB_per_formula_unit": 1.59, "magnetisation_T": 0.36, "site_moments_μB": {"V": -1.01, "Co": 2.03, "Rh": 0.41}, "spin_polarisation_at_fermi_level_percent": -67, "list_of_orders": [{"order": "the ground state's order (spins opposed in all of the Co–V pairs at 2.68 Å, none of the V–V pairs at 3.59 Å, none of the Co–Co pairs at 3.59 Å and none at 3.79 Å)", "energy_meV_per_magnetic_atom": 0}, {"order": "spins opposed in none of the Co–Co pairs at 3.59 Å and all at 3.79 Å (no moment on V)", "energy_meV_per_magnetic_atom": 16.7}, {"order": "spins opposed in none of the Co–Co pairs at 3.59 Å and half at 3.79 Å (no moment on V)", "energy_meV_per_magnetic_atom": 32}]}, "ground_state": {"method": "r²SCAN", "program": "dft", "energy_above_hull_meV_per_atom": 27}, "notes_on_the_results": {"notes": ["By their coarse meshes of k-points, the list's energies can be several meV off.", "The polarisation is averaged over about 0.1 eV, and is negative since it favours the minority spin.", "Spins are opposed in all of the Co–V pairs at 2.69 Å and in none of the Co–Co pairs at 3.58 Å.", "This is the lowest state found from 11 collinear starts. The list's distances and energies, per V or Co atom, are from rougher runs with fewer k-points, on the structure relaxed from parallel spins. Some spins of a parallel start turned over by themselves, so there is no relaxed parallel state to compare with. The list leaves out further states, from +35 up."]}}